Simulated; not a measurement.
{"material": "amorphous Si₂₈Ge₁₉Se₄₀S₁₃", "nominal_atomic_percent": {"Ge": 19.0, "S": 13.0, "Se": 40.0, "Si": 28.0}, "how_its_cells_were_made": "A learned potential (a NEP) cooled 6 melts of about 100 atoms (starting temperature 1200 K) at 0.7 K/ps, under 0.3 GPa, and another, PET-MAD, annealed them. VASP, in r²SCAN+rVV10 without spin, then relaxed each glass's atoms and volume at 0 K. The melts were cooled under a load, which was chosen to bring six trial glasses near their measured densities. So fast a quench leaves more disorder than a real glass has, and the composition may really crystallise or unmix.", "cell": "Number 4 of 6. One cell's values scatter about the glass's.", "atoms_in_the_cell": {"Ge": 19, "S": 13, "Se": 40, "Si": 28}, "structure": {"method": "A learned potential's quench, last relaxed in r²SCAN+rVV10 by our DFT code.", "cubic_cell_side_angstrom": 13.976, "positions_angstrom": {"Ge": [[10.5, 13.47, 1.16], [6.5, 13.21, 0.39], [12.29, 2.68, 0.59], [11.47, 8.03, 5.68], [11.35, 8.52, 8.02], [6.09, 10.0, 13.49], [12.39, 5.79, 5.26], [8.93, 2.58, 1.4], [11.74, 8.34, 2.15], [0.41, 5.01, 6.9], [13.2, 9.66, 10.91], [8.26, 2.56, 3.84], [13.56, 7.09, 3.46], [2.45, 7.56, 9.29], [7.21, 4.89, 10.56], [5.23, 0.48, 3.55], [8.58, 0.56, 0.05], [0.46, 12.03, 3.74], [11.4, 9.75, 0.17]], "S": [[7.37, 7.29, 7.43], [2.59, 11.33, 11.54], [11.2, 1.16, 6.08], [2.75, 0.58, 12.24], [5.18, 5.79, 10.03], [10.92, 12.55, 11.89], [6.18, 11.21, 1.74], [0.21, 6.47, 9.07], [2.1, 6.54, 0.74], [10.14, 6.87, 1.44], [8.41, 9.06, 3.58], [8.33, 10.77, 7.16], [8.8, 9.67, 10.41]], "Se": [[5.53, 9.86, 5.48], [8.36, 6.42, 12.04], [13.11, 4.67, 1.58], [11.12, 12.13, 8.51], [8.08, 0.39, 10.08], [6.23, 6.65, 3.71], [4.69, 2.16, 9.49], [10.95, 11.6, 4.37], [3.51, 12.83, 8.05], [13.73, 8.8, 5.17], [2.79, 4.88, 3.93], [0.07, 13.34, 6.35], [13.47, 1.71, 12.73], [1.52, 9.57, 8.14], [2.07, 2.72, 1.38], [6.59, 3.18, 12.15], [13.86, 2.67, 4.5], [5.94, 12.1, 12.35], [4.8, 0.64, 1.16], [10.51, 4.41, 4.57], [2.52, 4.1, 12.2], [2.87, 12.21, 4.4], [2.99, 8.61, 3.64], [8.89, 10.13, 0.0], [2.47, 7.91, 11.78], [10.22, 3.0, 11.51], [6.63, 0.76, 6.93], [12.82, 6.54, 12.71], [5.77, 3.05, 4.28], [5.31, 9.33, 9.13], [5.19, 4.7, 0.85], [0.04, 13.41, 10.15], [8.05, 3.89, 8.56], [3.97, 6.53, 6.74], [10.53, 6.55, 9.12], [7.9, 13.86, 3.96], [0.8, 10.11, 0.42], [3.03, 1.67, 6.02], [0.64, 13.67, 1.83], [13.63, 2.94, 8.21]], "Si": [[10.34, 3.68, 13.7], [13.61, 8.56, 8.86], [11.85, 12.08, 13.76], [9.82, 10.24, 8.63], [5.45, 7.15, 8.41], [1.68, 2.19, 13.16], [1.94, 6.73, 2.86], [4.46, 0.88, 7.63], [8.38, 1.72, 11.89], [11.57, 2.39, 4.35], [6.76, 9.34, 7.34], [10.51, 9.36, 3.96], [4.69, 7.8, 4.96], [13.28, 1.6, 6.44], [11.04, 1.55, 2.22], [4.96, 4.85, 3.11], [11.63, 8.4, 12.19], [1.28, 9.76, 12.13], [9.37, 12.44, 2.93], [9.78, 7.78, 10.87], [2.94, 4.6, 0.41], [2.37, 13.46, 6.18], [8.23, 10.6, 2.12], [1.32, 12.97, 12.03], [6.89, 1.92, 8.88], [11.43, 5.64, 0.32], [0.18, 12.34, 0.05], [12.35, 11.86, 10.44]]}}, "density": {"method": "The volume that VASP's r²SCAN+rVV10 gave after the learned potential's quench.", "known_error": "It was about 4% under the measured density in 32 chalcogenide glasses and films.", "g_per_cm3": 3.49}, "thermal_conductivity": {"method": "Calculated by the harmonic theory of Allen and Feldman, in r²SCAN+rVV10 without spin, by our plane-wave PAW DFT code. That relaxed the cell's atoms again at its volume, to 0.003 eV/Å, and found its force constants by perturbation theory, at 300 eV and Γ. They were interpolated to 4×4×4 wavevectors, with the long-ranged forces of the Born charges. A mode's diffusivity sums its couplings to the others by the heat flux, and we gave that sum's delta function a Gaussian's standard deviation of 0.56 meV, which is four spacings of the lower half of the modes. The modes have Bose–Einstein statistics, and the structure is frozen at every temperature. Anharmonicity, the long free paths of sound waves, any electrons' heat and a film's interfaces are left out.", "known_error": "It usually reads low, and it failed its check on changes. For about 35 chalcogenide glasses and films at room temperature, it gave a median of about 0.75 of the measured value, and 0.6 to 1.15 for eight in ten. Most bulk selenides read about 0.7, as did Ge₂Sb₂Te₅, the best-measured film, while one laboratory's films and two Te-rich glasses mostly read high. It followed the changes among bulk Ge–Ga–Se glasses, but among like tellurides it did worse than assuming none. Other temperatures are unchecked, and many such glasses soften or crystallise below 600 K.", "at_300_k_w_per_m_k": 0.187, "along_x_y_and_z_at_300_k_w_per_m_k": [0.178, 0.178, 0.204], "by_temperature_w_per_m_k": {"100 K": 0.156, "150 K": 0.171, "200 K": 0.179, "250 K": 0.184, "300 K": 0.187, "400 K": 0.19, "500 K": 0.191, "600 K": 0.192}}, "dielectric_response": {"method": "Perturbation theory in r²SCAN+rVV10 by our DFT code, on one shifted k-point, with the ions' part from the harmonic modes at Γ. One soft mode can dominate that part in a cell.", "known_error": "These weren't checked against measurements, and defect levels in a quenched cell's gap can inflate them. In 99 chalcogenide cells the electronic constant was a median 6% above that of a method in VASP, and the static one 9%.", "electronic_dielectric_constant": 6.65, "static_dielectric_constant": 9.73, "mean_born_charges_e": {"Ge": 1.22, "S": -1.58, "Se": -1.39, "Si": 1.9}}, "run_times": ["r²SCAN+rVV10 relaxation, perturbation theory with a field and Allen–Feldman sums in our DFT code (100 atoms): 637 s on 16 vCPUs (AMD EPYC)."]}